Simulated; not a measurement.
{"formula": "C12H12CdI2N2", "space_group": "C2/c", "property": "relaxed structure and formation energy", "method": {"name": "r²SCAN+rVV10", "program": "dft", "known_error": "On molecular and organic crystals with hydrogen in our tests, none with a Hubbard U, it put 14 formation energies 0.1 eV per atom below their measured enthalpies, and made volumes 5% too small, on average. Its competing phases and elements may have used any of our builds. Put on one zero, their energies agreed within 0.13 meV per atom in nine of ten, but about one magnetic run in fifty ended in another state."}, "notes": ["The values with spin–orbit coupling rest on a further run, with no atom moved. All the others leave it out.", "The hull is built from a list of measured and predicted phases of these elements, in the same method. Most of those were relaxed by a learned potential and then loosely by DFT, which in a few left the potential's cell as it was.", "The formation energy leaves out zero-point energy, which matters with so much hydrogen, and in our tests those of compounds rich in N–H bonds lay 0.06 to 0.19 eV per atom below their measured enthalpies.", "An organic compound can lie far above the hull and still keep, since its bonds change only over high barriers.", "The groups are judged by their atoms' distances, and leave out bonds to metals.", "A label such as H1 counts that element's sites, in the structure's order.", "The formation energy is relative to N₂ molecules, H₂ molecules, hcp Cd, graphite and solid I₂.", "Our list of phases has no other structure of this formula, so none was compared.", "The gap in r²SCAN+rVV10 is typically 20 to 30% too narrow, by our tests."], "values": {"formation_energy_eV_per_atom": -0.131, "energy_above_hull_meV_per_atom": 136, "cohesive_energy_eV_per_atom": 4.76, "band_gap_eV": 2.4, "gap_is_direct": true, "least_direct_gap_eV": 2.4, "density_g_per_cm3": 2.58, "volume_Å3_per_atom": 12.23, "magnetic_order": "none", "formation_energy_with_spin_orbit_eV_per_atom": -0.13, "band_gap_with_spin_orbit_eV": 2.4, "least_direct_gap_with_spin_orbit_eV": 2.4, "covalent_groups_of_non_metals_per_formula_unit": {"C12H12N2": 1}, "dimensions_of_bonding": 2, "is_polar": false, "nearest_neighbours_Å": {"N–H": 1.02, "H–C": 1.08, "C–C": 1.39, "N–Cd": 2.34, "Cd–I": 2.87}, "neighbours": {"N": "2 H at 1.02 Å (107° apart), 1 C at 1.42 Å and 1 Cd at 2.34 Å (C–N–Cd 121°)", "H1, H4, H5 and H6": "1 C at 1.08 to 1.09 Å", "H2 and H3": "1 N at 1.02 Å, facing 1 I at 2.95 to 2.98 Å (N–H···I 123 to 125°)", "Cd": "2 N at 2.34 Å (150° apart) and 4 I (2 at 2.87 and 2 at 3.28 Å) [CdN₂I₄ octahedron, uneven bonds, angles 78 to 101°]", "C1, C3, C4 and C6": "1 H at 1.08 to 1.09 Å and 2 C at 1.39 to 1.40 Å (C–C–C 120 to 122°)", "C2": "2 C at 1.39 Å and 1 N at 1.42 Å", "C5": "3 C (2 at 1.40 and 1 at 1.48 Å)", "I": "2 Cd at 2.87 and 3.28 Å (91° apart)"}, "shortest_distances_of_other_pairs_Å": {"Cd–C": 3.3}, "lowest_mixture_of_other_formulas": [{"formula": "Cd(NH3)2I2", "space_group": "C2/m", "share_of_atoms": 0.379, "formation_energy_eV_per_atom": -0.53, "structure_is_by_analogy": true}, {"formula": "C", "share_of_atoms": 0.362}, {"formula": "CH4", "space_group": "I-43m", "share_of_atoms": 0.259, "formation_energy_eV_per_atom": -0.258, "structure_is_from": "the Materials Project"}], "energy_above_that_mixture_meV_per_atom": 136}, "structure": {"cell": {"a": 16.94, "b": 4.404, "c": 19.218, "beta": 98.2}, "sites": [["N", "8f", 0.0887, -0.0111, 0.3496], ["H", "8f", 0.0496, 0.2517, 0.4657], ["H", "8f", 0.0536, 0.1353, 0.8777], ["H", "8f", 0.1255, 0.1602, 0.8294], ["H", "8f", 0.1288, 0.3794, 0.0395], ["H", "8f", 0.1941, 0.0984, 0.1005], ["H", "8f", 0.2263, 0.2298, 0.3267], ["Cd", "4e", 0, 0.1266, 0.25], ["C", "8f", 0.1056, 0.331, 0.4509], ["C", "8f", 0.1329, 0.2133, 0.3915], ["C", "8f", 0.1512, 0.4584, 0.9927], ["C", "8f", 0.2046, 0.3187, 0.3731], ["C", "8f", 0.2251, 0.3574, 0.9769], ["C", "8f", 0.2502, 0.0283, 0.0847], ["I", "8f", 0.094, 0.4376, 0.6867]], "relaxed_in": "r²SCAN+rVV10", "before_relaxation": {"source": "a measured one from the Crystallography Open Database", "space_group": "C2/c", "cell": {"a": 17.105, "b": 4.478, "c": 19.149, "beta": 99.49}, "sites": [["N", "8f", 0.0894, 0.0104, 0.3422], ["H", "8f", 0.0589, 0.2648, 0.4576], ["H", "8f", 0.0624, 0.1056, 0.8699], ["H", "8f", 0.1241, 0.113, 0.824], ["H", "8f", 0.1337, 0.39, 0.0308], ["H", "8f", 0.2015, 0.1062, 0.0975], ["H", "8f", 0.2233, 0.2636, 0.3289], ["Cd", "4e", 0, 0.1914, 0.25], ["C", "8f", 0.1081, 0.3325, 0.4466], ["C", "8f", 0.135, 0.2257, 0.387], ["C", "8f", 0.1529, 0.4617, 0.9901], ["C", "8f", 0.2053, 0.3315, 0.3705], ["C", "8f", 0.2254, 0.3566, 0.9758], ["C", "8f", 0.25, 0.0366, 0.0856], ["I", "8f", 0.0916, 0.4243, 0.6817]]}}, "measured": ["Measured at 100 K: a = 17.105 Å, b = 4.478 Å, c = 19.149 Å and β = 99.49° (Costin-Hogan et al., CrystEngComm, 2008; COD 7202439). The relaxed volume is 1.9% smaller. In the measured cell, the relaxed fractional coordinates put every atom within 0.29 Å of its measured place. One Cd atom's 2 nearest I in the measured crystal lie at a mean of 2.79 Å, and in the relaxed one the same atoms lie at a mean of 2.87 Å. Either the calculation or the measurement may be at fault, since published coordinates are often much less sure than the cell."], "notes_on_the_results": {"notes": ["DFT reaches this structure both by itself and after a learned potential has taken the relaxation's first steps. No distortion of lower symmetry was looked for, except any that an order of spins or orbitals brings, so the crystal may be unstable against one.", "Through its 2 N and 4 I, Cd shares edges with 2 Cd. That count leaves out C.", "The strongest bonds, judged by their lengths, form layers, and the shortest contact between those is H–H at 3.06 Å. Between atoms other than H it is C–I at 3.92 Å.", "No moments survive from a start with parallel spins.", "The band gap is direct, at a point near k = (0, 0.5, 0). The valence bands are as high at the zone-boundary point k = (0.5, 0.5, −0.5), to within 0.01 eV. Here k is in the reciprocal axes of the conventional cell."]}, "run_times": {"relaxation_and_ground_state": ["The learned potential PET-MAD, first guess at the structure, which DFT may not use (58 atoms): 30 s on 4 vCPUs (AMD EPYC).", "r²SCAN+rVV10 single point, 3 runs (58 atoms): from 9 s (12 k-points) to 16 s (15 k-points, spin-polarised) on 16 vCPUs (AMD EPYC), summing to 40 s.", "r²SCAN+rVV10 relaxation, 4 runs (58 atoms): from 14 s (12 k-points, 4 steps) to 26 s (15 k-points, 11 steps) on 16 vCPUs (AMD EPYC), summing to 86 s.", "r²SCAN+rVV10 single point with band energies, 2 runs (58 atoms, 15 k-points): 16 s (bands at 24 k-points) and 20 s (bands at 38 k-points) on 16 vCPUs (AMD EPYC).", "r²SCAN+rVV10+SOC single point with band energies (58 atoms, 12 k-points, bands at 13 k-points): 29 s on 16 vCPUs (AMD EPYC).", "Together these used 53 vCPU-minutes."]}}